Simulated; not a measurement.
{"material": "PdZn on GaN(000-1)", "family": "contacts to nitride semiconductors", "design": {"semiconductor": "GaN", "face": "(000-1)", "contact": "PdZn"}, "name": "PdZn on GaN(000-1)", "semiconductor": "GaN", "semiconductor_face": "(000-1)", "contact": "PdZn", "contact_structure": "relaxed from COD 1538775", "contact_space_group": "P4/mmm", "spin": "none, so any magnetic order is left out", "terminating_element": null, "segregated_element": null, "method": "Periodic cells of alternating semiconductor and contact, each with two interfaces and its own orientation of the contact, which takes the strain. The learned potential PET-MAD chose each cell's endings and arrangement. Our DFT code then relaxed all but the semiconductor's middle in r²SCAN (PAW, 480 eV). A barrier joins r²SCAN's Fermi level to the bulk's HSE06 band edges through the electrostatic potential in that middle, with spin–orbit coupling in the valence edge. It is the named face's, and the interface energy is the mean of that face's and the opposite one's. The interface energy is against the bulk semiconductor and the strained contact, whose strain energy is the learned potential's, at the chemical potentials given, which are in the middle of any range that is left free, and against the pure element for any added atoms. That with no reservoir has each cell at the potentials that favour it least, of those that the two crystals allow. A relaxation has settled once its forces are under 0.12 eV/Å and the next step promises under 0.03 eV, or once they are under 0.35 eV/Å and two steps have gained under 0.03 eV.", "check_against_measurements": {"summary": "This method failed its comparison with measurements on such contacts. Against published electron barriers of 13 contacts on GaN and AlN, it was 1.16 eV off (root mean square), though studies of n-type and p-type layers differ by more than that among themselves. Within one study, the difference between two contacts was 1.00 eV off, which is worse than the 0.42 eV of predicting none. AlGaN₂, BN, most compounds and interface energies are unchecked. That comparison came before the search was made to favour stoichiometric faces, and a rerun of most of its cases was still worse than predicting none. The calculated gaps of GaN and AlN are 3.15 and 5.61 eV, against a measured 3.43 (Liu et al., MRS Proceedings) and 6.02 (Physical Review B 82, 075208, 2010). So these values are this method's, and aren't known to be a real contact's.", "properties": {}}, "notes": ["on this polar face the barrier is rough, as the potential's slope in the semiconductor's middle is followed in a straight line to the face", "every interface is clean and at 0 K; the search lets the outer 3 to 4 Å of each crystal mix, which for a reactive metal can take up most or all of the contact, as that may be only 11 Å thick", "the search is short and can miss the lowest arrangement, and the barriers have no image lowering or band bending", "the k-mesh is shifted to leave out the zone's centre, so states at a band's very edge aren't sampled; a negative barrier means that the Fermi level lies in the band, and its size is rough", "VASP supplied the band edges' small steps from the k-mesh to the true extrema, and the spin–orbit shift", "in choosing the cells, any more or less N than a stoichiometric face has was priced at whichever end of the semiconductor's range of chemical potentials favours it least", "the search could add or remove outer atoms, so the element that meets the contact needn't be the one that usually ends this face"], "electron_barrier_eV": 1.81, "hole_barrier_eV": 1.34, "hse06_band_gap_eV": 3.15, "interface_energy_J_per_m2": 1.39, "interface_energy_with_no_reservoir_J_per_m2": 1.44, "values_are": "means over the cells", "cells_without_a_result": 0, "barrier_standard_error_eV": 0.16, "barrier_standard_error_is": "from the 0.27 eV by which such a contact's cells usually scatter", "chemical_potentials_against_the_elements_eV": {"Ga": -0.65, "N": -0.65, "Pd": -0.6, "Zn": -0.6}, "cells": [{"contact_face": "(001)", "contact_strains_percent": [-3.2, -4.2], "area_angstrom2": 61.6, "formula": "Ga63N63Pd32Zn31", "electron_barrier_eV": 1.83, "hole_barrier_eV": 1.32, "interface_energy_J_per_m2": 1.39, "rough_electron_barrier_at_the_opposite_face_eV": 1.44, "k_mesh": [6, 2, 1], "largest_force_eV_per_angstrom": 0.089, "relaxation_settled": true, "thickest_mixed_layer_angstrom": 0.0, "contact_atoms": 63, "contact_atoms_over_3.6_angstrom_from_the_semiconductors": 48, "structure_from_the_learned_potential": {"lattice_angstrom": [[4.783, 2.761, 0.0], [-7.971, 8.284, 0.0], [0.37, -2.344, 37.888]], "species": ["Zn", "Zn", "Zn", "Zn", "Zn", "Zn", "Zn", "Zn", "Pd", "Pd", "Pd", "Pd", "Pd", "Pd", "Pd", "Pd", "Ga", "Ga", "Ga", "Ga", "Ga", "Ga", "Ga", "N", "N", "N", "N", "N", "N", "N", "Ga", "Ga", "Ga", "Ga", "Ga", "Ga", "Ga", "N", "N", "N", "N", "N", "N", "N", "Ga", "Ga", "Ga", "Ga", "Ga", "Ga", "Ga", "N", "N", "N", "N", "N", "N", "N", "Ga", "Ga", "Ga", "Ga", "Ga", "Ga", "Ga", "N", "N", "N", "N", "N", "N", "N", "Ga", "Ga", "Ga", "Ga", "Ga", "Ga", "Ga", "N", "N", "N", "N", "N", "N", "N", "Ga", "Ga", "Ga", "Ga", "Ga", "Ga", "Ga", "N", "N", "N", "N", "N", "N", "N", "Ga", "Ga", "Ga", "Ga", "Ga", "Ga", "Ga", "N", "N", "N", "N", "N", "N", "N", "Ga", "Ga", "Ga", "Ga", "Ga", "Ga", "Ga", "N", "N", "N", "N", "N", "N", "N", "Ga", "Ga", "Ga", "Ga", "Ga", "Ga", "Ga", "N", "N", "N", "N", "N", "N", "N", "Zn", "Zn", "Zn", "Zn", "Zn", "Zn", "Zn", "Pd", "Pd", "Pd", "Pd", "Pd", "Pd", "Pd", "Pd", "Zn", "Zn", "Zn", "Zn", "Zn", "Zn", "Zn", "Zn", "Pd", "Pd", "Pd", "Pd", "Pd", "Pd", "Pd", "Pd", "Zn", "Zn", "Zn", "Zn", "Zn", "Zn", "Zn", "Zn", "Pd", "Pd", "Pd", "Pd", "Pd", "Pd", "Pd", "Pd"], "cartesian_positions_angstrom": [[1.514, 2.738, -14.652], [0.119, 5.156, -14.644], [-5.06, 8.608, -14.645], [-1.274, 7.573, -14.629], [-3.665, 6.194, -14.627], [-2.676, 9.984, -14.615], [-2.279, 3.772, -14.611], [-0.89, 1.35, -14.607], [-0.385, 3.24, -12.928], [1.003, 0.84, -12.927], [-1.768, 5.656, -12.908], [-3.172, 8.073, -12.901], [-5.57, 6.721, -12.909], [0.599, 7.058, -12.9], [3.376, 2.198, -12.89], [1.975, 4.621, -12.889], [1.602, 2.762, -10.794], [0.006, 5.515, -10.772], [-4.783, 8.286, -10.766], [-1.594, 8.272, -10.73], [-3.194, 5.52, -10.725], [-3.193, 11.033, -10.71], [-1.602, 2.755, -10.708], [0.009, 3.68, -10.07], [1.602, 0.922, -10.069], [-1.589, 6.44, -10.057], [-4.778, 6.441, -10.055], [-3.189, 9.199, -10.049], [-3.189, 3.676, -10.047], [3.187, 3.676, -10.046], [0.005, 3.678, -8.097], [1.597, 0.92, -8.097], [-1.591, 6.437, -8.088], [3.186, 3.676, -8.086], [-4.783, 6.442, -8.088], [-3.189, 9.198, -8.086], [-3.191, 3.678, -8.085], [-1.592, 2.759, -7.467], [0.002, -0.003, -7.467], [-1.593, 8.279, -7.464], [-3.188, 5.52, -7.464], [-4.785, 8.281, -7.464], [1.593, 2.757, -7.464], [-0.0, 5.516, -7.463], [-4.783, 8.283, -5.504], [-3.188, 5.522, -5.504], [-1.593, 8.282, -5.504], [-1.592, 2.761, -5.506], [0.001, 5.52, -5.504], [0.002, -0.0, -5.506], [1.594, 2.76, -5.504], [-6.377, 9.203, -4.873], [-4.782, 6.442, -4.874], [-3.188, 9.203, -4.875], [-3.188, 3.68, -4.875], [-1.594, 6.441, -4.874], [3.188, 3.68, -4.875], [0.0, 3.68, -4.873], [-6.377, 9.204, -2.917], [-4.783, 6.443, -2.917], [-3.188, 9.204, -2.917], [-3.188, 3.682, -2.917], [-1.594, 6.443, -2.917], [3.188, 3.682, -2.917], [0.0, 3.682, -2.917], [-4.783, 8.284, -2.277], [-3.188, 5.522, -2.277], [-1.594, 8.284, -2.277], [-1.594, 2.761, -2.277], [0.0, 5.522, -2.277], [0.0, 0.0, -2.277], [1.594, 2.761, -2.277], [-4.783, 8.284, -0.32], [-3.188, 5.522, -0.32], [-1.594, 8.284, -0.32], [-1.594, 2.761, -0.32], [0.0, 5.522, -0.32], [0.0, 0.0, -0.32], [1.594, 2.761, -0.32], [-6.377, 9.204, 0.32], [-4.783, 6.443, 0.32], [-3.188, 9.204, 0.32], [-3.188, 3.682, 0.32], [-1.594, 6.443, 0.32], [3.188, 3.682, 0.32], [0.0, 3.682, 0.32], [-6.377, 9.204, 2.277], [-4.783, 6.443, 2.277], [-3.188, 9.204, 2.277], [-3.188, 3.682, 2.277], [-1.594, 6.443, 2.277], [3.188, 3.682, 2.277], [0.0, 3.682, 2.277], [-4.783, 8.284, 2.917], [-3.188, 5.522, 2.917], [-1.594, 8.284, 2.917], [-1.594, 2.761, 2.917], [0.0, 5.522, 2.917], [0.0, 0.0, 2.917], [1.594, 2.761, 2.917], [-4.781, 8.286, 4.868], [-3.186, 5.527, 4.872], [-1.595, 8.285, 4.871], [-1.593, 2.765, 4.868], [-0.002, 5.525, 4.87], [0.001, 0.003, 4.869], [1.595, 2.764, 4.869], [-6.376, 9.206, 5.504], [-4.784, 6.444, 5.504], [-3.189, 9.207, 5.508], [-3.19, 3.683, 5.504], [-1.593, 6.446, 5.518], [3.188, 3.685, 5.504], [0.0, 3.683, 5.508], [-3.192, 3.683, 7.454], [-4.787, 6.444, 7.455], [3.187, 3.691, 7.455], [-6.372, 9.204, 7.456], [0.003, 3.683, 7.462], [-3.189, 9.212, 7.462], [-1.592, 6.448, 7.479], [-3.196, 5.521, 8.086], [1.601, 2.757, 8.09], [-0.003, 0.013, 8.091], [-1.598, 2.771, 8.092], [-4.779, 8.281, 8.093], [0.005, 5.518, 8.108], [-1.599, 8.296, 8.109], [-3.206, 5.517, 10.031], [1.62, 2.744, 10.04], [-0.007, 0.039, 10.04], [-1.598, 2.786, 10.043], [-4.767, 8.276, 10.043], [0.022, 5.502, 10.067], [-1.607, 8.321, 10.07], [-1.598, 6.446, 10.605], [-6.361, 9.185, 10.684], [3.175, 3.713, 10.685], [0.02, 3.649, 10.682], [-3.211, 9.247, 10.686], [-4.778, 6.442, 10.707], [-3.191, 3.694, 10.707], [-1.605, 6.434, 12.491], [0.242, 3.212, 12.576], [-3.484, 9.666, 12.58], [-6.182, 8.824, 12.613], [2.95, 4.049, 12.614], [-4.707, 6.31, 12.672], [-3.272, 3.822, 12.672], [-0.016, 0.913, 14.352], [2.376, 2.294, 14.353], [-1.79, 9.552, 14.424], [1.0, 4.72, 14.424], [-4.214, 8.155, 14.432], [-1.424, 3.32, 14.433], [-0.384, 7.143, 14.471], [-2.824, 5.735, 14.475], [-3.706, 10.077, 16.147], [2.884, 4.18, 16.161], [-3.292, 3.837, 16.21], [-4.701, 6.277, 16.21], [-6.098, 8.694, 16.16], [0.496, 2.8, 16.146], [-0.899, 5.22, 16.165], [-2.309, 7.661, 16.165], [-0.011, 0.914, 17.928], [-1.397, 3.322, 17.932], [-2.795, 5.749, 17.93], [-4.198, 8.173, 17.933], [2.38, 2.294, 17.93], [0.989, 4.7, 17.935], [-0.412, 7.124, 17.931], [-1.812, 9.551, 17.933], [-3.698, 10.065, 19.714], [2.882, 4.192, 19.713], [-3.296, 3.849, 19.706], [-4.693, 6.266, 19.707], [-6.09, 8.682, 19.716], [0.49, 2.808, 19.718], [-0.904, 5.226, 19.71], [-2.301, 7.647, 19.708], [-0.014, 0.911, 21.485], [-1.405, 3.33, 21.481], [-2.797, 5.747, 21.478], [-4.192, 8.162, 21.479], [2.384, 2.295, 21.484], [0.991, 4.711, 21.481], [-0.406, 7.125, 21.478], [-1.806, 9.539, 21.479]]}, "structure_relaxed_in_r2scan": {"lattice_angstrom": [[4.783, 2.761, 0.0], [-7.971, 8.284, 0.0], [0.358, -2.354, 37.839]], "species": ["Zn", "Zn", "Zn", "Zn", "Zn", "Zn", "Zn", "Zn", "Pd", "Pd", "Pd", "Pd", "Pd", "Pd", "Pd", "Pd", "Ga", "Ga", "Ga", "Ga", "Ga", "Ga", "Ga", "N", "N", "N", "N", "N", "N", "N", "Ga", "Ga", "Ga", "Ga", "Ga", "Ga", "Ga", "N", "N", "N", "N", "N", "N", "N", "Ga", "Ga", "Ga", "Ga", "Ga", "Ga", "Ga", "N", "N", "N", "N", "N", "N", "N", "Ga", "Ga", "Ga", "Ga", "Ga", "Ga", "Ga", "N", "N", "N", "N", "N", "N", "N", "Ga", "Ga", "Ga", "Ga", "Ga", "Ga", "Ga", "N", "N", "N", "N", "N", "N", "N", "Ga", "Ga", "Ga", "Ga", "Ga", "Ga", "Ga", "N", "N", "N", "N", "N", "N", "N", "Ga", "Ga", "Ga", "Ga", "Ga", "Ga", "Ga", "N", "N", "N", "N", "N", "N", "N", "Ga", "Ga", "Ga", "Ga", "Ga", "Ga", "Ga", "N", "N", "N", "N", "N", "N", "N", "Ga", "Ga", "Ga", "Ga", "Ga", "Ga", "Ga", "N", "N", "N", "N", "N", "N", "N", "Zn", "Zn", "Zn", "Zn", "Zn", "Zn", "Zn", "Pd", "Pd", "Pd", "Pd", "Pd", "Pd", "Pd", "Pd", "Zn", "Zn", "Zn", "Zn", "Zn", "Zn", "Zn", "Zn", "Pd", "Pd", "Pd", "Pd", "Pd", "Pd", "Pd", "Pd", "Zn", "Zn", "Zn", "Zn", "Zn", "Zn", "Zn", "Zn", "Pd", "Pd", "Pd", "Pd", "Pd", "Pd", "Pd", "Pd"], "cartesian_positions_angstrom": [[1.524, 2.75, -14.642], [0.131, 5.168, -14.636], [-5.05, 8.621, -14.638], [-1.262, 7.588, -14.622], [-3.65, 6.201, -14.617], [-2.664, 10.002, -14.598], [-2.262, 3.782, -14.59], [-0.874, 1.365, -14.58], [-0.366, 3.265, -12.906], [1.023, 0.859, -12.907], [-1.753, 5.677, -12.906], [-3.162, 8.087, -12.903], [-5.555, 6.733, -12.907], [0.612, 7.067, -12.899], [3.39, 2.213, -12.883], [1.989, 4.634, -12.879], [1.607, 2.766, -10.817], [0.013, 5.515, -10.797], [-4.782, 8.289, -10.789], [-1.597, 8.274, -10.747], [-3.195, 5.516, -10.74], [-3.202, 11.036, -10.714], [-1.607, 2.75, -10.71], [0.012, 3.682, -10.073], [1.603, 0.925, -10.073], [-1.586, 6.44, -10.063], [-4.779, 6.444, -10.059], [-3.189, 9.2, -10.044], [-3.19, 3.677, -10.038], [3.184, 3.675, -10.03], [0.001, 3.677, -8.111], [1.592, 0.92, -8.111], [-1.595, 6.434, -8.106], [3.179, 3.674, -8.089], [-4.789, 6.442, -8.104], [-3.194, 9.195, -8.096], [-3.198, 3.677, -8.093], [-1.596, 2.759, -7.463], [-0.0, -0.005, -7.463], [-1.597, 8.276, -7.463], [-3.194, 5.521, -7.463], [-4.791, 8.28, -7.461], [1.586, 2.754, -7.458], [-0.006, 5.513, -7.46], [-4.786, 8.282, -5.508], [-3.191, 5.521, -5.509], [-1.596, 8.28, -5.509], [-1.595, 2.76, -5.509], [-0.003, 5.518, -5.507], [-0.0, -0.002, -5.509], [1.59, 2.758, -5.506], [-6.379, 9.202, -4.869], [-4.785, 6.441, -4.871], [-3.19, 9.201, -4.872], [-3.19, 3.679, -4.872], [-1.596, 6.44, -4.87], [3.187, 3.679, -4.872], [-0.002, 3.679, -4.869], [-6.377, 9.204, -2.917], [-4.783, 6.443, -2.917], [-3.188, 9.204, -2.917], [-3.188, 3.682, -2.917], [-1.594, 6.443, -2.917], [3.188, 3.682, -2.917], [0.0, 3.682, -2.917], [-4.783, 8.284, -2.277], [-3.188, 5.522, -2.277], [-1.594, 8.284, -2.277], [-1.594, 2.761, -2.277], [0.0, 5.522, -2.277], [0.0, 0.0, -2.277], [1.594, 2.761, -2.277], [-4.783, 8.284, -0.32], [-3.188, 5.522, -0.32], [-1.594, 8.284, -0.32], [-1.594, 2.761, -0.32], [0.0, 5.522, -0.32], [0.0, 0.0, -0.32], [1.594, 2.761, -0.32], [-6.377, 9.204, 0.32], [-4.783, 6.443, 0.32], [-3.188, 9.204, 0.32], [-3.188, 3.682, 0.32], [-1.594, 6.443, 0.32], [3.188, 3.682, 0.32], [0.0, 3.682, 0.32], [-6.377, 9.204, 2.277], [-4.783, 6.443, 2.277], [-3.188, 9.204, 2.277], [-3.188, 3.682, 2.277], [-1.594, 6.443, 2.277], [3.188, 3.682, 2.277], [0.0, 3.682, 2.277], [-4.783, 8.284, 2.917], [-3.188, 5.522, 2.917], [-1.594, 8.284, 2.917], [-1.594, 2.761, 2.917], [0.0, 5.522, 2.917], [0.0, 0.0, 2.917], [1.594, 2.761, 2.917], [-4.781, 8.286, 4.873], [-3.186, 5.526, 4.877], [-1.594, 8.284, 4.875], [-1.593, 2.764, 4.873], [-0.002, 5.525, 4.875], [0.001, 0.002, 4.874], [1.595, 2.763, 4.874], [-6.375, 9.205, 5.504], [-4.784, 6.445, 5.504], [-3.188, 9.207, 5.508], [-3.189, 3.683, 5.504], [-1.592, 6.446, 5.518], [3.189, 3.685, 5.504], [0.002, 3.684, 5.508], [-3.192, 3.683, 7.46], [-4.786, 6.444, 7.46], [3.189, 3.692, 7.46], [-6.371, 9.204, 7.46], [0.005, 3.683, 7.468], [-3.187, 9.213, 7.468], [-1.59, 6.449, 7.485], [-3.194, 5.523, 8.086], [1.604, 2.758, 8.091], [-0.002, 0.015, 8.091], [-1.596, 2.773, 8.093], [-4.777, 8.282, 8.093], [0.007, 5.518, 8.112], [-1.598, 8.298, 8.112], [-3.206, 5.518, 10.039], [1.623, 2.742, 10.049], [-0.007, 0.042, 10.049], [-1.599, 2.788, 10.052], [-4.766, 8.274, 10.053], [0.023, 5.502, 10.083], [-1.606, 8.322, 10.084], [-1.598, 6.446, 10.612], [-6.358, 9.182, 10.686], [3.174, 3.717, 10.686], [0.023, 3.646, 10.687], [-3.213, 9.25, 10.688], [-4.775, 6.441, 10.711], [-3.19, 3.697, 10.71], [-1.611, 6.439, 12.502], [0.246, 3.197, 12.583], [-3.488, 9.67, 12.585], [-6.182, 8.818, 12.616], [2.95, 4.049, 12.617], [-4.705, 6.306, 12.678], [-3.268, 3.82, 12.678], [-0.016, 0.913, 14.347], [2.376, 2.293, 14.345], [-1.792, 9.556, 14.419], [1.002, 4.717, 14.419], [-4.217, 8.157, 14.429], [-1.422, 3.317, 14.431], [-0.382, 7.144, 14.476], [-2.824, 5.734, 14.484], [-3.707, 10.075, 16.139], [2.884, 4.175, 16.157], [-3.29, 3.831, 16.207], [-4.704, 6.282, 16.206], [-6.1, 8.697, 16.156], [0.495, 2.8, 16.139], [-0.899, 5.218, 16.156], [-2.309, 7.661, 16.155], [-0.012, 0.915, 17.912], [-1.396, 3.321, 17.919], [-2.796, 5.749, 17.918], [-4.199, 8.174, 17.921], [2.378, 2.294, 17.916], [0.988, 4.7, 17.922], [-0.413, 7.128, 17.917], [-1.813, 9.554, 17.919], [-3.701, 10.066, 19.69], [2.881, 4.192, 19.69], [-3.297, 3.85, 19.683], [-4.696, 6.269, 19.685], [-6.091, 8.684, 19.694], [0.492, 2.806, 19.695], [-0.903, 5.225, 19.686], [-2.302, 7.647, 19.684], [-0.015, 0.91, 21.455], [-1.405, 3.331, 21.448], [-2.796, 5.749, 21.446], [-4.191, 8.165, 21.451], [2.386, 2.299, 21.457], [0.991, 4.716, 21.451], [-0.407, 7.129, 21.445], [-1.809, 9.54, 21.448]]}}, {"contact_face": "(001)", "contact_strains_percent": [0.4, -6.2], "area_angstrom2": 70.4, "formula": "Ga72N72Pd36Zn35", "electron_barrier_eV": 1.77, "hole_barrier_eV": 1.38, "interface_energy_J_per_m2": 1.36, "rough_electron_barrier_at_the_opposite_face_eV": 1.41, "k_mesh": [4, 2, 1], "largest_force_eV_per_angstrom": 0.086, "relaxation_settled": true, "thickest_mixed_layer_angstrom": 0.0, "contact_atoms": 71, "contact_atoms_over_3.6_angstrom_from_the_semiconductors": 54, "structure_from_the_learned_potential": {"lattice_angstrom": [[-3.188, 5.523, 0.0], [-7.971, -8.284, 0.0], [1.332, 0.56, 37.801]], "species": ["Zn", "Zn", "Zn", "Zn", "Zn", "Zn", "Zn", "Zn", "Zn", "Pd", "Pd", "Pd", "Pd", "Pd", "Pd", "Pd", "Pd", "Pd", "Ga", "Ga", "Ga", "Ga", "Ga", "Ga", "Ga", "Ga", "N", "N", "N", "N", "N", "N", "N", "N", "Ga", "Ga", "Ga", "Ga", "Ga", "Ga", "Ga", "Ga", "N", "N", "N", "N", "N", "N", "N", "N", "Ga", "Ga", "Ga", "Ga", "Ga", "Ga", "Ga", "Ga", "N", "N", "N", "N", "N", "N", "N", "N", "Ga", "Ga", "Ga", "Ga", "Ga", "Ga", "Ga", "Ga", "N", "N", "N", "N", "N", "N", "N", "N", "Ga", "Ga", "Ga", "Ga", "Ga", "Ga", "Ga", "Ga", "N", "N", "N", "N", "N", "N", "N", "N", "Ga", "Ga", "Ga", "Ga", "Ga", "Ga", "Ga", "Ga", "N", "N", "N", "N", "N", "N", "N", "N", "Ga", "Ga", "Ga", "Ga", "Ga", "Ga", "Ga", "Ga", "N", "N", "N", "N", "N", "N", "N", "N", "Ga", "Ga", "Ga", "Ga", "Ga", "Ga", "Ga", "Ga", "N", "N", "N", "N", "N", "N", "N", "N", "Ga", "Ga", "Ga", "Ga", "Ga", "Ga", "Ga", "Ga", "N", "N", "N", "N", "N", "N", "N", "N", "Zn", "Zn", "Zn", "Zn", "Zn", "Zn", "Zn", "Zn", "Pd", "Pd", "Pd", "Pd", "Pd", "Pd", "Pd", "Pd", "Pd", "Zn", "Zn", "Zn", "Zn", "Zn", "Zn", "Zn", "Zn", "Zn", "Pd", "Pd", "Pd", "Pd", "Pd", "Pd", "Pd", "Pd", "Pd", "Zn", "Zn", "Zn", "Zn", "Zn", "Zn", "Zn", "Zn", "Zn", "Pd", "Pd", "Pd", "Pd", "Pd", "Pd", "Pd", "Pd", "Pd"], "cartesian_positions_angstrom": [[-9.46, -5.487, -14.638], [-8.041, -3.034, -14.632], [-2.9, 0.345, -14.628], [-6.617, -0.576, -14.621], [-4.309, -2.107, -14.609], [-5.197, 1.882, -14.606], [-5.723, -4.566, -14.596], [-3.779, 4.333, -14.592], [-7.143, -7.025, -14.59], [-7.591, -5.034, -12.929], [-4.758, -0.141, -12.907], [-6.178, -2.593, -12.916], [-1.027, 0.819, -12.918], [-3.329, 2.311, -12.896], [-7.034, 1.427, -12.894], [-8.449, -1.051, -12.889], [-9.87, -3.519, -12.884], [-2.434, -1.627, -12.898], [-1.595, 2.764, -10.793], [-7.978, -2.762, -10.782], [-3.181, -0.002, -10.763], [-6.379, -0.009, -10.746], [-4.773, -2.766, -10.728], [-4.778, 2.748, -10.714], [-6.368, -5.528, -10.711], [-3.182, 5.512, -10.703], [-7.977, -4.598, -10.072], [-1.6, 0.923, -10.066], [-6.38, -1.841, -10.063], [-4.779, 0.914, -10.055], [-3.192, -1.846, -10.053], [-3.184, 3.675, -10.048], [-9.564, -1.846, -10.045], [-4.783, -4.609, -10.046], [-7.975, -4.603, -8.099], [-6.38, -1.845, -8.094], [-1.596, 0.921, -8.094], [-4.782, 0.914, -8.089], [-3.185, 3.675, -8.086], [-3.188, -1.843, -8.086], [-9.562, -1.846, -8.084], [-4.78, -4.606, -8.083], [-4.783, 2.756, -7.464], [-0.003, -0.004, -7.467], [-6.38, -5.524, -7.467], [-4.784, -2.763, -7.465], [-3.187, -0.003, -7.464], [-6.376, -0.006, -7.463], [-1.592, 2.757, -7.464], [-7.97, -2.767, -7.464], [-7.97, -2.763, -5.504], [-6.376, -0.002, -5.504], [-4.782, 2.76, -5.505], [-6.378, -5.523, -5.506], [-4.783, -2.762, -5.504], [-3.187, -0.0, -5.504], [-9.564, -5.524, -5.504], [-0.0, -0.001, -5.506], [-9.565, -1.842, -4.875], [-4.783, -4.604, -4.875], [-3.188, -1.842, -4.874], [-7.971, -4.604, -4.873], [-6.377, -1.843, -4.873], [-4.782, 0.918, -4.874], [-3.188, 3.68, -4.875], [-1.594, 0.919, -4.874], [-9.565, -1.841, -2.917], [-4.783, -4.602, -2.917], [-3.188, -1.841, -2.917], [-7.971, -4.602, -2.917], [-6.377, -1.841, -2.917], [-4.783, 0.92, -2.917], [-3.188, 3.682, -2.917], [-1.594, 0.92, -2.917], [-7.971, -2.761, -2.277], [-6.377, 0.0, -2.277], [-4.783, 2.761, -2.277], [-6.377, -5.522, -2.277], [-4.783, -2.761, -2.277], [-3.188, 0.0, -2.277], [-9.565, -5.522, -2.277], [0.0, 0.0, -2.277], [-7.971, -2.761, -0.32], [-6.377, 0.0, -0.32], [-4.783, 2.761, -0.32], [-6.377, -5.522, -0.32], [-4.783, -2.761, -0.32], [-3.188, 0.0, -0.32], [-9.565, -5.522, -0.32], [0.0, 0.0, -0.32], [-9.565, -1.841, 0.32], [-4.783, -4.602, 0.32], [-3.188, -1.841, 0.32], [-7.971, -4.602, 0.32], [-6.377, -1.841, 0.32], [-4.783, 0.92, 0.32], [-3.188, 3.682, 0.32], [-1.594, 0.92, 0.32], [-9.565, -1.841, 2.277], [-4.783, -4.602, 2.277], [-3.188, -1.841, 2.277], [-7.971, -4.602, 2.277], [-6.377, -1.841, 2.277], [-4.783, 0.92, 2.277], [-3.188, 3.682, 2.277], [-1.594, 0.92, 2.277], [-7.971, -2.761, 2.917], [-6.377, 0.0, 2.917], [-4.783, 2.761, 2.917], [-6.377, -5.522, 2.917], [-4.783, -2.761, 2.917], [-3.188, 0.0, 2.917], [-9.565, -5.522, 2.917], [0.0, 0.0, 2.917], [-7.972, -2.757, 4.868], [-6.376, 0.002, 4.87], [-4.78, 2.763, 4.872], [-6.376, -5.518, 4.868], [-4.781, -2.758, 4.869], [-3.188, 0.001, 4.869], [-9.568, -5.519, 4.871], [0.002, 0.002, 4.87], [-9.566, -1.835, 5.508], [-4.782, -4.598, 5.506], [-3.186, -1.84, 5.508], [-7.972, -4.599, 5.501], [-6.377, -1.84, 5.505], [-4.782, 0.92, 5.51], [-3.19, 3.685, 5.516], [-1.594, 0.921, 5.504], [-7.974, -4.597, 7.45], [-1.591, 0.919, 7.454], [-6.38, -1.843, 7.457], [-4.779, -4.591, 7.459], [-3.181, -1.838, 7.46], [-9.568, -1.827, 7.462], [-4.781, 0.915, 7.465], [-3.192, 3.687, 7.476], [-1.592, 2.758, 8.082], [-7.98, -2.761, 8.088], [-6.384, -0.006, 8.092], [-6.376, -5.504, 8.095], [-4.779, -2.749, 8.095], [-3.182, 0.001, 8.1], [-4.786, 2.751, 8.105], [-7.968, -8.271, 8.108], [-9.558, -5.534, 10.025], [-6.401, -0.024, 10.041], [-7.996, -2.764, 10.037], [-6.372, -5.468, 10.047], [-4.771, -2.729, 10.047], [-3.173, 0.001, 10.054], [-4.795, 2.73, 10.062], [-7.958, -8.244, 10.069], [-3.186, 3.686, 10.601], [-4.796, 0.874, 10.68], [-6.395, -1.869, 10.682], [-7.993, -4.6, 10.69], [-4.762, -4.565, 10.685], [-9.547, -1.786, 10.685], [-1.593, 0.928, 10.712], [-3.167, -1.832, 10.706], [-3.163, 3.687, 12.487], [-5.022, 0.436, 12.569], [-9.249, -1.354, 12.572], [-6.606, -2.278, 12.597], [-4.486, -4.187, 12.6], [-8.153, -4.802, 12.643], [-2.969, -1.647, 12.658], [-1.586, 0.924, 12.682], [-7.149, -0.473, 14.314], [-6.275, -4.469, 14.346], [-4.84, -2.003, 14.36], [-8.547, -2.932, 14.403], [-5.753, 1.989, 14.408], [-7.7, -6.902, 14.448], [-3.416, 0.434, 14.463], [-1.992, 2.883, 14.463], [-1.153, -1.062, 14.468], [-3.89, 2.438, 16.144], [-1.569, 0.912, 16.201], [-10.408, -3.376, 16.142], [-5.322, -0.024, 16.128], [-3.016, -1.558, 16.172], [-6.697, -2.464, 16.124], [-4.421, -4.005, 16.122], [-8.097, -4.909, 16.166], [-8.982, -0.919, 16.123], [-3.45, 0.442, 17.9], [-1.126, -1.088, 17.883], [-2.011, 2.904, 17.887], [-4.861, -2.012, 17.904], [-5.746, 1.974, 17.893], [-6.253, -4.459, 17.903], [-7.151, -0.474, 17.899], [-7.66, -6.91, 17.9], [-8.554, -2.922, 17.896], [-3.877, 2.443, 19.654], [-1.568, 0.908, 19.652], [-10.427, -3.388, 19.655], [-5.297, -0.014, 19.672], [-2.985, -1.547, 19.659], [-6.708, -2.468, 19.677], [-4.401, -4.001, 19.673], [-8.122, -4.92, 19.663], [-9.004, -0.931, 19.671], [-3.427, 0.448, 21.413], [-1.124, -1.088, 21.419], [-2.017, 2.9, 21.413], [-4.84, -2.007, 21.422], [-5.73, 1.98, 21.426], [-6.259, -4.464, 21.424], [-7.152, -0.476, 21.431], [-7.679, -6.919, 21.417], [-8.574, -2.932, 21.422]]}, "structure_relaxed_in_r2scan": {"lattice_angstrom": [[-3.188, 5.523, 0.0], [-7.971, -8.284, 0.0], [1.328, 0.556, 37.799]], "species": ["Zn", "Zn", "Zn", "Zn", "Zn", "Zn", "Zn", "Zn", "Zn", "Pd", "Pd", "Pd", "Pd", "Pd", "Pd", "Pd", "Pd", "Pd", "Ga", "Ga", "Ga", "Ga", "Ga", "Ga", "Ga", "Ga", "N", "N", "N", "N", "N", "N", "N", "N", "Ga", "Ga", "Ga", "Ga", "Ga", "Ga", "Ga", "Ga", "N", "N", "N", "N", "N", "N", "N", "N", "Ga", "Ga", "Ga", "Ga", "Ga", "Ga", "Ga", "Ga", "N", "N", "N", "N", "N", "N", "N", "N", "Ga", "Ga", "Ga", "Ga", "Ga", "Ga", "Ga", "Ga", "N", "N", "N", "N", "N", "N", "N", "N", "Ga", "Ga", "Ga", "Ga", "Ga", "Ga", "Ga", "Ga", "N", "N", "N", "N", "N", "N", "N", "N", "Ga", "Ga", "Ga", "Ga", "Ga", "Ga", "Ga", "Ga", "N", "N", "N", "N", "N", "N", "N", "N", "Ga", "Ga", "Ga", "Ga", "Ga", "Ga", "Ga", "Ga", "N", "N", "N", "N", "N", "N", "N", "N", "Ga", "Ga", "Ga", "Ga", "Ga", "Ga", "Ga", "Ga", "N", "N", "N", "N", "N", "N", "N", "N", "Ga", "Ga", "Ga", "Ga", "Ga", "Ga", "Ga", "Ga", "N", "N", "N", "N", "N", "N", "N", "N", "Zn", "Zn", "Zn", "Zn", "Zn", "Zn", "Zn", "Zn", "Pd", "Pd", "Pd", "Pd", "Pd", "Pd", "Pd", "Pd", "Pd", "Zn", "Zn", "Zn", "Zn", "Zn", "Zn", "Zn", "Zn", "Zn", "Pd", "Pd", "Pd", "Pd", "Pd", "Pd", "Pd", "Pd", "Pd", "Zn", "Zn", "Zn", "Zn", "Zn", "Zn", "Zn", "Zn", "Zn", "Pd", "Pd", "Pd", "Pd", "Pd", "Pd", "Pd", "Pd", "Pd"], "cartesian_positions_angstrom": [[-9.46, -5.477, -14.645], [-8.04, -3.023, -14.638], [-2.902, 0.35, -14.64], [-6.614, -0.568, -14.628], [-4.315, -2.106, -14.618], [-5.193, 1.89, -14.608], [-5.732, -4.561, -14.592], [-3.782, 4.343, -14.585], [-7.15, -7.014, -14.578], [-7.608, -5.029, -12.922], [-4.753, -0.124, -12.919], [-6.183, -2.576, -12.926], [-1.049, 0.814, -12.916], [-3.322, 2.329, -12.901], [-7.039, 1.432, -12.907], [-8.447, -1.033, -12.894], [-9.864, -3.497, -12.886], [-2.45, -1.631, -12.91], [-1.604, 2.774, -10.811], [-7.985, -2.759, -10.803], [-3.188, 0.006, -10.779], [-6.384, -0.005, -10.768], [-4.777, -2.768, -10.742], [-4.779, 2.755, -10.727], [-6.369, -5.534, -10.713], [-3.181, 5.514, -10.707], [-7.982, -4.596, -10.072], [-1.605, 0.93, -10.069], [-6.385, -1.84, -10.068], [-4.786, 0.919, -10.054], [-3.196, -1.839, -10.056], [-3.189, 3.679, -10.038], [-9.565, -1.847, -10.033], [-4.785, -4.608, -10.041], [-7.973, -4.604, -8.11], [-6.378, -1.848, -8.109], [-1.594, 0.922, -8.107], [-4.781, 0.912, -8.101], [-3.183, 3.674, -8.092], [-3.185, -1.841, -8.099], [-9.558, -1.847, -8.089], [-4.776, -4.606, -8.092], [-4.782, 2.755, -7.46], [-0.001, -0.002, -7.461], [-6.377, -5.523, -7.462], [-4.781, -2.762, -7.463], [-3.184, -0.001, -7.461], [-6.373, -0.008, -7.459], [-1.589, 2.757, -7.458], [-7.966, -2.768, -7.457], [-7.97, -2.766, -5.506], [-6.377, -0.005, -5.507], [-4.784, 2.758, -5.507], [-6.379, -5.524, -5.508], [-4.784, -2.763, -5.509], [-3.188, -0.002, -5.508], [-9.564, -5.526, -5.506], [-0.002, -0.002, -5.508], [-9.566, -1.843, -4.872], [-4.783, -4.604, -4.872], [-3.189, -1.843, -4.871], [-7.972, -4.605, -4.868], [-6.377, -1.844, -4.869], [-4.783, 0.917, -4.87], [-3.189, 3.679, -4.871], [-1.595, 0.918, -4.869], [-9.565, -1.841, -2.917], [-4.783, -4.602, -2.917], [-3.188, -1.841, -2.917], [-7.971, -4.602, -2.917], [-6.377, -1.841, -2.917], [-4.783, 0.92, -2.917], [-3.188, 3.682, -2.917], [-1.594, 0.92, -2.917], [-7.971, -2.761, -2.277], [-6.377, 0.0, -2.277], [-4.783, 2.761, -2.277], [-6.377, -5.522, -2.277], [-4.783, -2.761, -2.277], [-3.188, 0.0, -2.277], [-9.565, -5.522, -2.277], [0.0, 0.0, -2.277], [-7.971, -2.761, -0.32], [-6.377, 0.0, -0.32], [-4.783, 2.761, -0.32], [-6.377, -5.522, -0.32], [-4.783, -2.761, -0.32], [-3.188, 0.0, -0.32], [-9.565, -5.522, -0.32], [0.0, 0.0, -0.32], [-9.565, -1.841, 0.32], [-4.783, -4.602, 0.32], [-3.188, -1.841, 0.32], [-7.971, -4.602, 0.32], [-6.377, -1.841, 0.32], [-4.783, 0.92, 0.32], [-3.188, 3.682, 0.32], [-1.594, 0.92, 0.32], [-9.565, -1.841, 2.277], [-4.783, -4.602, 2.277], [-3.188, -1.841, 2.277], [-7.971, -4.602, 2.277], [-6.377, -1.841, 2.277], [-4.783, 0.92, 2.277], [-3.188, 3.682, 2.277], [-1.594, 0.92, 2.277], [-7.971, -2.761, 2.917], [-6.377, 0.0, 2.917], [-4.783, 2.761, 2.917], [-6.377, -5.522, 2.917], [-4.783, -2.761, 2.917], [-3.188, 0.0, 2.917], [-9.565, -5.522, 2.917], [0.0, 0.0, 2.917], [-7.974, -2.758, 4.872], [-6.377, 0.001, 4.873], [-4.781, 2.761, 4.876], [-6.377, -5.52, 4.872], [-4.782, -2.759, 4.872], [-3.189, -0.0, 4.873], [-9.569, -5.521, 4.875], [0.0, 0.0, 4.874], [-9.567, -1.836, 5.507], [-4.782, -4.599, 5.504], [-3.187, -1.84, 5.506], [-7.973, -4.6, 5.499], [-6.378, -1.841, 5.502], [-4.783, 0.919, 5.509], [-3.191, 3.684, 5.516], [-1.594, 0.92, 5.503], [-7.972, -4.597, 7.452], [-1.589, 0.92, 7.458], [-6.379, -1.843, 7.458], [-4.778, -4.59, 7.46], [-3.18, -1.838, 7.464], [-9.566, -1.827, 7.466], [-4.781, 0.915, 7.468], [-3.191, 3.688, 7.48], [-1.589, 2.759, 8.08], [-7.978, -2.761, 8.086], [-6.383, -0.006, 8.09], [-6.374, -5.501, 8.093], [-4.777, -2.747, 8.092], [-3.18, 0.002, 8.097], [-4.785, 2.752, 8.105], [-7.965, -8.27, 8.108], [-9.557, -5.536, 10.031], [-6.402, -0.027, 10.046], [-7.995, -2.769, 10.042], [-6.371, -5.467, 10.053], [-4.77, -2.728, 10.051], [-3.172, 0.001, 10.059], [-4.796, 2.73, 10.072], [-7.959, -8.246, 10.078], [-3.184, 3.684, 10.604], [-4.796, 0.872, 10.679], [-6.395, -1.873, 10.682], [-7.991, -4.604, 10.692], [-4.76, -4.564, 10.684], [-9.543, -1.787, 10.68], [-1.592, 0.928, 10.713], [-3.167, -1.83, 10.706], [-3.158, 3.685, 12.494], [-5.021, 0.428, 12.568], [-9.251, -1.362, 12.568], [-6.607, -2.284, 12.596], [-4.485, -4.186, 12.599], [-8.147, -4.814, 12.646], [-2.977, -1.643, 12.659], [-1.589, 0.921, 12.685], [-7.152, -0.475, 14.313], [-6.273, -4.47, 14.349], [-4.843, -2.002, 14.362], [-8.546, -2.931, 14.398], [-5.758, 1.986, 14.399], [-7.695, -6.902, 14.444], [-3.42, 0.433, 14.462], [-1.989, 2.885, 14.472], [-1.156, -1.063, 14.469], [-3.894, 2.439, 16.14], [-1.567, 0.91, 16.205], [-10.409, -3.378, 16.139], [-5.323, -0.022, 16.13], [-3.016, -1.561, 16.179], [-6.695, -2.466, 16.129], [-4.422, -4.005, 16.128], [-8.095, -4.91, 16.174], [-8.984, -0.923, 16.126], [-3.452, 0.444, 17.894], [-1.124, -1.084, 17.883], [-2.016, 2.902, 17.886], [-4.862, -2.007, 17.901], [-5.748, 1.975, 17.886], [-6.251, -4.455, 17.9], [-7.154, -0.476, 17.89], [-7.656, -6.906, 17.894], [-8.556, -2.925, 17.889], [-3.882, 2.442, 19.647], [-1.566, 0.91, 19.644], [-10.428, -3.391, 19.648], [-5.302, -0.013, 19.664], [-2.981, -1.544, 19.65], [-6.715, -2.467, 19.669], [-4.396, -3.999, 19.664], [-8.125, -4.92, 19.655], [-9.003, -0.933, 19.663], [-3.43, 0.447, 21.406], [-1.122, -1.084, 21.417], [-2.021, 2.902, 21.412], [-4.842, -2.009, 21.414], [-5.731, 1.984, 21.427], [-6.258, -4.461, 21.417], [-7.157, -0.472, 21.434], [-7.676, -6.915, 21.414], [-8.58, -2.928, 21.427]]}}, {"contact_face": "(100)", "contact_strains_percent": [-4.2, -4.8], "area_angstrom2": 35.2, "formula": "Ga36N36Pd20Zn20", "electron_barrier_eV": 1.83, "hole_barrier_eV": 1.32, "interface_energy_J_per_m2": 1.43, "rough_electron_barrier_at_the_opposite_face_eV": 1.41, "k_mesh": [6, 6, 1], "largest_force_eV_per_angstrom": 0.079, "relaxation_settled": true, "thickest_mixed_layer_angstrom": 0.0, "contact_atoms": 40, "contact_atoms_over_3.6_angstrom_from_the_semiconductors": 32, "structure_from_the_learned_potential": {"lattice_angstrom": [[6.377, 0.0, 0.0], [3.188, 5.523, 0.0], [1.573, -1.84, 39.514]], "species": ["Pd", "Pd", "Pd", "Pd", "Zn", "Zn", "Zn", "Zn", "Pd", "Pd", "Pd", "Pd", "Ga", "Ga", "Ga", "Ga", "N", "N", "N", "N", "Ga", "Ga", "Ga", "Ga", "N", "N", "N", "N", "Ga", "Ga", "Ga", "Ga", "N", "N", "N", "N", "Ga", "Ga", "Ga", "Ga", "N", "N", "N", "N", "Ga", "Ga", "Ga", "Ga", "N", "N", "N", "N", "Ga", "Ga", "Ga", "Ga", "N", "N", "N", "N", "Ga", "Ga", "Ga", "Ga", "N", "N", "N", "N", "Ga", "Ga", "Ga", "Ga", "N", "N", "N", "N", "Ga", "Ga", "Ga", "Ga", "N", "N", "N", "N", "Zn", "Zn", "Zn", "Zn", "Pd", "Pd", "Pd", "Pd", "Zn", "Zn", "Zn", "Zn", "Pd", "Pd", "Pd", "Pd", "Zn", "Zn", "Zn", "Zn", "Pd", "Pd", "Pd", "Pd", "Zn", "Zn", "Zn", "Zn"], "cartesian_positions_angstrom": [[2.418, 1.45, -15.989], [5.607, 1.45, -15.989], [2.418, 4.212, -15.988], [5.607, 4.212, -15.988], [4.006, 2.837, -14.398], [0.831, 0.078, -14.396], [7.194, 2.838, -14.395], [4.019, 0.076, -14.394], [8.774, 4.23, -12.895], [5.581, 4.23, -12.895], [5.628, 1.47, -12.894], [2.441, 1.47, -12.893], [4.811, 2.76, -10.738], [1.623, 2.76, -10.738], [9.542, 5.522, -10.735], [6.353, 5.522, -10.735], [6.412, 3.676, -10.055], [1.563, 0.915, -10.054], [3.223, 3.675, -10.055], [4.752, 0.915, -10.055], [1.586, 0.917, -8.089], [4.775, 0.917, -8.089], [6.387, 3.678, -8.089], [3.198, 3.678, -8.089], [3.181, -0.004, -7.465], [4.79, 2.757, -7.465], [6.37, -0.004, -7.465], [1.602, 2.757, -7.465], [-0.001, -0.001, -5.505], [1.597, 2.76, -5.505], [3.187, -0.001, -5.505], [4.786, 2.76, -5.505], [4.781, 0.919, -4.874], [6.379, 3.68, -4.874], [1.593, 0.919, -4.874], [3.19, 3.68, -4.874], [4.783, 0.92, -2.917], [6.377, 3.682, -2.917], [1.594, 0.92, -2.917], [3.188, 3.682, -2.917], [0.0, 0.0, -2.277], [1.594, 2.761, -2.277], [3.188, 0.0, -2.277], [4.783, 2.761, -2.277], [0.0, 0.0, -0.32], [1.594, 2.761, -0.32], [3.188, 0.0, -0.32], [4.783, 2.761, -0.32], [4.783, 0.92, 0.32], [6.377, 3.682, 0.32], [1.594, 0.92, 0.32], [3.188, 3.682, 0.32], [4.783, 0.92, 2.277], [6.377, 3.682, 2.277], [1.594, 0.92, 2.277], [3.188, 3.682, 2.277], [0.0, 0.0, 2.917], [1.594, 2.761, 2.917], [3.188, 0.0, 2.917], [4.783, 2.761, 2.917], [0.004, 0.003, 4.871], [1.592, 2.764, 4.871], [3.192, 0.003, 4.871], [4.78, 2.764, 4.871], [4.787, 0.923, 5.505], [6.373, 3.684, 5.505], [1.598, 0.923, 5.506], [3.184, 3.684, 5.505], [1.607, 0.924, 7.463], [3.176, 3.686, 7.463], [6.364, 3.686, 7.463], [4.796, 0.925, 7.463], [3.205, 5.526, 8.095], [4.765, 2.765, 8.095], [7.954, 2.765, 8.094], [6.394, 5.526, 8.095], [3.24, 5.523, 10.049], [7.923, 2.762, 10.049], [4.734, 2.762, 10.049], [6.428, 5.523, 10.049], [1.652, 0.929, 10.68], [3.132, 3.69, 10.681], [4.84, 0.929, 10.68], [6.321, 3.69, 10.681], [2.19, 0.998, 12.589], [5.379, 0.998, 12.59], [2.598, 3.76, 12.591], [5.786, 3.76, 12.591], [7.178, 2.373, 14.215], [3.989, 5.134, 14.216], [3.99, 2.372, 14.215], [7.177, 5.134, 14.216], [5.592, 0.994, 15.764], [5.578, 3.755, 15.764], [2.389, 3.755, 15.764], [2.403, 0.994, 15.764], [7.178, 2.373, 17.335], [3.99, 2.373, 17.335], [3.99, 5.134, 17.335], [7.178, 5.134, 17.335], [2.396, 0.993, 18.88], [5.584, 0.993, 18.88], [5.585, 3.754, 18.88], [2.397, 3.754, 18.88], [7.179, 2.372, 20.427], [3.991, 2.372, 20.427], [3.99, 5.133, 20.427], [7.178, 5.133, 20.427], [2.398, 0.992, 21.984], [5.587, 0.992, 21.985], [5.584, 3.753, 21.985], [2.396, 3.753, 21.984]]}, "structure_relaxed_in_r2scan": {"lattice_angstrom": [[6.377, 0.0, 0.0], [3.188, 5.523, 0.0], [1.574, -1.821, 39.503]], "species": ["Pd", "Pd", "Pd", "Pd", "Zn", "Zn", "Zn", "Zn", "Pd", "Pd", "Pd", "Pd", "Ga", "Ga", "Ga", "Ga", "N", "N", "N", "N", "Ga", "Ga", "Ga", "Ga", "N", "N", "N", "N", "Ga", "Ga", "Ga", "Ga", "N", "N", "N", "N", "Ga", "Ga", "Ga", "Ga", "N", "N", "N", "N", "Ga", "Ga", "Ga", "Ga", "N", "N", "N", "N", "Ga", "Ga", "Ga", "Ga", "N", "N", "N", "N", "Ga", "Ga", "Ga", "Ga", "N", "N", "N", "N", "Ga", "Ga", "Ga", "Ga", "N", "N", "N", "N", "Ga", "Ga", "Ga", "Ga", "N", "N", "N", "N", "Zn", "Zn", "Zn", "Zn", "Pd", "Pd", "Pd", "Pd", "Zn", "Zn", "Zn", "Zn", "Pd", "Pd", "Pd", "Pd", "Zn", "Zn", "Zn", "Zn", "Pd", "Pd", "Pd", "Pd", "Zn", "Zn", "Zn", "Zn"], "cartesian_positions_angstrom": [[2.416, 1.43, -15.988], [5.604, 1.43, -15.988], [2.416, 4.192, -15.991], [5.605, 4.192, -15.991], [4.002, 2.813, -14.368], [0.828, 0.052, -14.364], [7.19, 2.814, -14.367], [4.017, 0.051, -14.364], [8.773, 4.2, -12.896], [5.584, 4.2, -12.896], [5.621, 1.441, -12.891], [2.433, 1.441, -12.891], [4.816, 2.767, -10.757], [1.628, 2.767, -10.757], [9.538, 5.53, -10.754], [6.35, 5.53, -10.754], [6.418, 3.684, -10.057], [1.561, 0.923, -10.054], [3.23, 3.684, -10.057], [4.75, 0.923, -10.054], [1.586, 0.926, -8.099], [4.775, 0.926, -8.1], [6.387, 3.688, -8.1], [3.199, 3.688, -8.1], [3.182, 0.005, -7.461], [4.792, 2.767, -7.462], [6.37, 0.005, -7.461], [1.603, 2.767, -7.462], [-0.0, 0.004, -5.507], [1.599, 2.766, -5.507], [3.188, 0.004, -5.507], [4.787, 2.766, -5.508], [4.783, 0.925, -4.872], [6.381, 3.686, -4.872], [1.595, 0.925, -4.872], [3.193, 3.686, -4.872], [4.783, 0.92, -2.917], [6.377, 3.682, -2.917], [1.594, 0.92, -2.917], [3.188, 3.682, -2.917], [0.0, 0.0, -2.277], [1.594, 2.761, -2.277], [3.188, 0.0, -2.277], [4.783, 2.761, -2.277], [0.0, 0.0, -0.32], [1.594, 2.761, -0.32], [3.188, 0.0, -0.32], [4.783, 2.761, -0.32], [4.783, 0.92, 0.32], [6.377, 3.682, 0.32], [1.594, 0.92, 0.32], [3.188, 3.682, 0.32], [4.783, 0.92, 2.277], [6.377, 3.682, 2.277], [1.594, 0.92, 2.277], [3.188, 3.682, 2.277], [0.0, 0.0, 2.917], [1.594, 2.761, 2.917], [3.188, 0.0, 2.917], [4.783, 2.761, 2.917], [0.005, 0.004, 4.873], [1.593, 2.765, 4.873], [3.194, 0.004, 4.873], [4.781, 2.765, 4.873], [4.789, 0.924, 5.505], [6.374, 3.686, 5.505], [1.601, 0.924, 5.505], [3.186, 3.686, 5.505], [1.608, 0.925, 7.463], [3.174, 3.686, 7.463], [6.362, 3.686, 7.463], [4.796, 0.925, 7.463], [3.207, 5.527, 8.093], [4.763, 2.766, 8.092], [7.952, 2.766, 8.092], [6.396, 5.527, 8.093], [3.244, 5.524, 10.053], [7.919, 2.762, 10.052], [4.731, 2.762, 10.052], [6.432, 5.524, 10.053], [1.66, 0.932, 10.683], [3.127, 3.692, 10.682], [4.848, 0.932, 10.683], [6.316, 3.692, 10.682], [2.184, 0.991, 12.589], [5.372, 0.991, 12.589], [2.607, 3.752, 12.588], [5.795, 3.752, 12.588], [7.177, 2.369, 14.223], [3.99, 5.13, 14.224], [3.989, 2.369, 14.223], [7.178, 5.13, 14.224], [5.589, 0.99, 15.771], [5.578, 3.751, 15.772], [2.39, 3.751, 15.772], [2.401, 0.989, 15.771], [7.178, 2.371, 17.341], [3.99, 2.371, 17.341], [3.99, 5.132, 17.341], [7.178, 5.132, 17.341], [2.395, 0.989, 18.877], [5.583, 0.989, 18.877], [5.585, 3.752, 18.876], [2.396, 3.752, 18.876], [7.178, 2.371, 20.422], [3.99, 2.371, 20.422], [3.99, 5.132, 20.424], [7.178, 5.132, 20.424], [2.397, 0.99, 21.989], [5.585, 0.99, 21.989], [5.583, 3.752, 21.989], [2.395, 3.752, 21.989]]}}], "notes_on_the_results": {"notes": ["the search could add or remove atoms at the chemical potentials given, as if from a reservoir, and the interface energy includes what that gained; had the two crystals been their only source, with pure elements left over, the same cells would give 1.44 J/m², or less if those elements reacted in turn"]}, "run_times": ["structure search with the learned potential PET-MAD, 3 runs (112 to 215 atoms): 673 to 1,615 s each on 16 vCPUs (AMD EPYC).", "r²SCAN relaxation in our DFT code, 3 runs (112 to 215 atoms): 130 to 553 s each on 16 vCPUs (Intel Xeon).", "r²SCAN single point in our DFT code (189 atoms): 1,474 s on 16 vCPUs (Intel Xeon).", "r²SCAN single point in our DFT code, 2 runs (112 to 215 atoms): 195 to 499 s each on 16 vCPUs (AMD EPYC, Intel Xeon)."]}